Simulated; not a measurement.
{"formula": "HgZnS2", "space_group": "Pna2_1", "property": "electronic permittivity and Born charges", "method": {"name": "HSE06 perturbation theory, with the ions held, on the structure from r²SCAN", "program": "dft", "known_error": "In our tests of HSE06 on 19 crystals without moments, the electronic permittivity was typically 2% from the measured one, and at worst 35% too low."}, "notes": ["The indices and the reflectance, at normal incidence, hold well below the gap and above the vibrations, and the polarisability is by Clausius and Mossotti's relation. A single permittivity is a mean over directions, and the single index and the reflectance follow from the mean electronic permittivity. The principal indices are listed lowest first, and the birefringence is their spread.", "Tensors have x along a and y in the plane of a and b, and a Born tensor is that of the atom at its site's listed position, with a row for each direction of the field. An element's sites are numbered in the structure's order.", "The structure's stability wasn't tested in HSE06.", "The values leave out spin–orbit coupling."], "caution": "Some of these results are doubtful; see the notes after them.", "values": {"electronic_permittivity": 6.2, "refractive_index": 2.49, "principal_refractive_indices": [2.461, 2.496, 2.512], "birefringence": 0.051, "reflectance_below_the_gap": 0.182, "electronic_polarisability_Å3_per_formula_unit": 13.6, "electronic_permittivity_tensor": [[6.06, 0, 0], [0, 6.23, 0], [0, 0, 6.31]], "born_charges_e": [{"site": "Hg", "mean": 2.54, "tensor": [[2.48, -0.16, 0.08], [0.13, 2.5, 0.15], [-0.09, -0.17, 2.63]]}, {"site": "Zn", "mean": 2.07, "tensor": [[2.04, 0.15, -0.08], [-0.13, 2.04, -0.18], [0.08, 0.17, 2.13]]}, {"site": "S1", "mean": -2.31, "tensor": [[-2.25, -0.02, 0.02], [0.02, -2.28, -0.01], [-0.02, -0.02, -2.41]]}, {"site": "S2", "mean": -2.29, "tensor": [[-2.27, 0.04, -0.01], [-0.03, -2.27, 0.01], [0, 0, -2.35]]}]}, "structure": {"cell": {"a": 6.876, "b": 8.001, "c": 6.549}, "sites": [["Hg", "4a", 0.0878, 0.1244, 0], ["Zn", "4a", 0.0781, 0.6258, 0.0032], ["S", "4a", 0.0664, 0.6099, 0.6467], ["S", "4a", 0.0975, 0.1397, 0.6096]], "relaxed_in": "r²SCAN", "starting_structure": "a calculated one from the Alexandria database"}, "ground_state": {"method": "r²SCAN", "program": "dft", "energy_above_hull_meV_per_atom": 22, "magnetic_order": "none"}, "notes_on_the_results": {"notes": ["Those differ slightly, which adds to the error of any difference between the runs, and can by itself fail a check.", "The field's k-mesh was a little too coarse. So HSE06's response is corrected by two thirds of the change that r²SCAN shows from that mesh to a converged one, since HSE06's electronic permittivity changed by about that share in our tests. Uncorrected, the mean electronic permittivity is 6.02.", "Where the gap without exact exchange is narrow or closed, as it is here, HSE06's electronic permittivity can be far off.", "The remaining notes are on the crystal's structure and ground state.", "Without spin–orbit coupling, a narrow gap in r²SCAN of a compound of Sb, Te, Hg or Tl can be too wide as well as too narrow."]}, "run_times": {"this_property": ["HSE06 single point (16 atoms, 24 k-points): 18 s on 16 vCPUs (AMD EPYC).", "HSE06 DFPT permittivity and Born charges with their ground state (16 atoms, 24 k-points): 26 min on 32 vCPUs (Intel Xeon).", "r²SCAN DFPT permittivity and Born charges with their ground state (16 atoms, 24 k-points): 53 s on 16 vCPUs (AMD EPYC).", "r²SCAN DFPT permittivity and Born charges with their ground state (16 atoms, 72 k-points, 294-point k-mesh for the density and further k-points of its own for the field's response): 3.5 min on 16 vCPUs (Intel Xeon).", "Together these used 15 vCPU-hours."]}}